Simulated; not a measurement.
{"formula": "Ti2FePtSb2", "space_group": "I-42d", "property": "spin–orbit splittings at the band edges", "method": {"name": "r²SCAN with spin–orbit coupling", "program": "dft", "known_error": "In our tests on 11 semiconductors with no atom heavier than tellurium, r²SCAN's split-off energies were typically 5% under the measured ones (in Carrier and Wei, arXiv:cond-mat/0403409), while its gaps are usually too narrow, and its spin splittings have had only one test against measurement (Sakano et al., arXiv:1205.3005)."}, "notes": ["The bands, and so the gap, were made self-consistent with spin–orbit coupling, with no atom moved."], "caution": "Some of these results are doubtful; see the notes after them.", "values": {"r²SCAN_gap_without_the_coupling_eV": 1.05, "r²SCAN_gap_with_the_coupling_eV": 1.0, "valence_top_at": "Γ", "conduction_bottom_at": "Γ", "valence_spin_splitting_meV": 0, "valence_spin_splitting_coefficient_α_eV_Å": "under 0.05", "conduction_spin_splitting_meV": 0, "conduction_spin_splitting_coefficient_α_eV_Å": "under 0.05"}, "structure": {"cell": {"a": 6.056, "c": 11.966}, "sites": [["Ti", "8d", 0.2374, 0.25, 0.125], ["Fe", "4a", 0, 0, 0], ["Pt", "4b", 0, 0, 0.5], ["Sb", "8d", 0.769, 0.25, 0.125]], "relaxed_in": "r²SCAN", "starting_structure": "a calculated one from the Open Quantum Materials Database"}, "ground_state": {"method": "r²SCAN", "program": "dft", "energy_above_hull_meV_per_atom": 0, "magnetic_order": "none"}, "notes_on_the_results": {"notes": ["Without the coupling, the valence edge at Γ has three levels within 194 meV. With it, the second pair of levels there lies 158 meV lower than the first, and the third 419 meV lower. The closest fit to one threefold level has a split-off energy of 307 meV. That doesn't count as a value, since without the coupling another level lies only 205 meV beyond them, and may be among those pairs.", "Without the coupling, the conduction edge isn't a threefold level that lies clear of the other bands, so it gets no split-off energy.", "Spins at the valence edge: the band's two branches lie within 1 meV of each other. Near Γ they have no splitting that is linear in k, or one with a coefficient under 0.05 eV Å. The fit gives about 0.024, which is too small to be resolved here.", "Spins at the conduction edge: the band's two branches lie within 1 meV of each other. Near Γ they have no splitting that is linear in k, or one with a coefficient under 0.05 eV Å.", "The remaining notes are on the crystal's structure and ground state.", "Without spin–orbit coupling, a narrow gap in r²SCAN of a compound of Sb, Te, Hg or Tl can be too wide as well as too narrow."]}, "run_times": {"this_property": ["r²SCAN+SOC single point with band energies (12 atoms, 75 k-points, with a search for the band edges over many further k-points): 45 s on 16 vCPUs (AMD EPYC)."]}}